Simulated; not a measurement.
{"formula": "RhPd3", "space_group": "I4/mmm", "property": "orbital make-up of the electronic states", "method": {"name": "r²SCAN, with Löwdin's projections of the states", "program": "our DFT code", "known_error": "In our tests on 61 crystals, our DFT code and VASP agreed within 0.05 eV on a centre and 1 point on a share nine times in ten, but another choice of orbitals often changes a share by 10 to 60% of itself, and typically moves a centre by 0.1 eV, or by 0.3 for an early metal's d and 0.7 for a metal's p."}, "notes": ["Our DFT code projects the states on free atoms' orbitals, made orthogonal by Löwdin's method, and our own script averages over energy, so counts and shares are approximate.", "A shell's centre is the mean energy of the middle 80% of its filled states, over all its element's atoms, and its marks are the means around their 10% and 90% points. Its count includes its share of the bonds, so a formally empty shell has one too.", "Energies are from the Fermi level, and states are counted down to −12 eV. A shell may have gaps between its marks, so its centre is a mean and needn't be a level. Weight in a distant band can pull a mark far out, and the centre too.", "Densities of states are of both spins, and are converged to about 5%, except beside narrow peaks and in dips. Those at the Fermi level are averaged over about 0.1 eV, so beside a steep edge they take in its tail.", "The rest of the states lies in shells that aren't named, such as most elements' outer s, or in no orbital, as between the atoms. Most metals' empty p shells aren't projected on, so their neighbours' counts and shares take in part of that weight.", "The remaining notes are on the crystal's structure and ground state.", "r²SCAN can give a metal moments that are too large, or that the real one lacks, and can choose the wrong order."], "caution": "The crystal's structure or ground state is in some doubt; see the notes after the results.", "structure": {"cell": {"a": 3.875, "c": 7.867}, "sites": [["Rh", "2a", 0, 0, 0], ["Pd", "2b", 0, 0, 0.5], ["Pd", "4d", 0, 0.5, 0.25]], "relaxed_in": "r²SCAN", "starting_structure": "a calculated one from the Materials Project"}, "values": {"filled_shells": {"Rh 4d": {"electrons_per_atom": 8.1, "centre_eV": -2.44, "lower_mark_eV": -4.9, "upper_mark_eV": -0.4}, "Pd 4d": {"electrons_per_atom": 9.2, "centre_eV": -2.82, "lower_mark_eV": -4.9, "upper_mark_eV": -0.7}}, "states_at_the_fermi_level_per_eV_per_atom": 0.87, "mean_states_per_eV_per_atom_in_ranges_from_the_fermi_level": {"−1.5 to 0 eV": 1.62, "−0.3 to 0 eV": 1.3, "0 to 0.3 eV": 0.78, "0 to 1.5 eV": 0.62}, "shares_at_the_fermi_level_percent": {"Pd 4d": 59, "Rh 4d": 33, "the rest": 8}, "states_at_the_fermi_level_per_eV_per_atom_of_its_element": {"Rh 4d": 1.16, "Pd 4d": 0.68}}, "ground_state": {"method": "r²SCAN", "program": "our DFT code", "energy_above_hull_meV_per_atom": 58, "magnetic_order": "ferromagnetic"}, "notes_on_the_results": {"notes": ["Within 1.5 eV of the Fermi level the density of states, per eV and atom and averaged over about 0.1 eV, is highest (2.10) at −0.50 eV. Within 1.5 eV of the Fermi level it is lowest (0.24) at the upper end of that range.", "The remaining notes are on the crystal's structure and ground state.", "Learned potentials relaxed some other structures of this formula and put them higher, and DFT didn't calculate them, so one may still be lower.", "The ground state leaves out spin–orbit coupling, which is strong on Rh, and can change or remove the moments, and with them the order and any gap."]}, "run_times": {"this_property": ["Our DFT code, r²SCAN single point with density of states (4 atoms, 10×10×10 k-mesh, 19×19×19 k-mesh for the density of states, spin-polarised): 13 s on 16 vCPUs (AMD EPYC)."]}}